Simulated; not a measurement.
{"material": "3 layers of MoSi₂N₄, stacked as AbBcBbA BcCaCcB CaAbAaC", "series": ["3 layers of MoSi₂N₄: the stacking changes", "MoSi₂N₄ in rhombohedral (ABC) stacking: the number of layers changes"], "method": "Plane-wave PAW DFT in VASP, with static nuclei and a dipole correction, for a free-standing stack. It's relaxed in r²SCAN+rVV10 at 550 eV and 15×15 k-points, and again in each of rev-vdW-DF2, optB86b-vdW and LDA, on that method's own lattice. The lattice is the lone layer's. HSE06-D3(BJ) gives single points on the r²SCAN+rVV10 structures, at 450 eV and 6×6 k-points. Levels are generalised Kohn–Sham ones, on the mesh and the lines of symmetry, or for HSE06 on its mesh and at the main method's edges and valleys. Spin–orbit coupling is left out unless it's named, and starts with spin were tried in r²SCAN+rVV10. Each layer's type of structure is assumed, and it may never have been made in that form. The stacking is chosen, and keeps its threefold symmetry. It needn't be the lowest. The FFT grids are set by hand, so that compared runs share them, and VASP warns wherever one is under its accurate size.", "definitions": "A stacking's letters are its planes' sites from the bottom, with capitals for the anions and a space between layers. Two layers are parallel if the sites run the same way from the first plane of each to its second. The binding energy is against the layers alone on the same lattice, per area of one interface, and a spacing is between the facing planes of atoms. The potential's step is the electrostatic potential in the vacuum above less that below, and so is positive where the dipole points up. An electron's vacuum level is that much higher below than above. The polarisation is the dipole per area, which is ε₀ times the step. The moved electrons are those that cross the middle of a gap as the layers are put together.", "known_errors": ["Against measurements, r²SCAN+rVV10's mean absolute error, as a share of their mean, is 16% for the steps of BN's and four dichalcogenides' parallel stacks of 2 to 6 layers (chiefly Wang et al., arXiv:2108.07659, and Cao et al., arXiv:2407.20303; 14 values, mostly too low; 18% in changes between like cases, with 13 of 16 the right way; mark met); 0.3% for hexagonal layers' lattice constants, against their bulk crystals' (11 values, mostly too high; 2.2% in changes between like cases, with 53 of 53 the right way; mark met); 1.6% for the distances between layers' middles, against their bulk crystals' (13 values, mostly too high; 3.4% in changes between like cases, with 67 of 67 the right way; mark met). The marks are our own, and were set beforehand.", "r²SCAN+rVV10's steps are 10% off measured ones in bilayers and 20% in thicker stacks, for BN and dichalcogenides. It puts MoS₂'s above those of WS₂, MoSe₂ and WSe₂, where the one study of all four puts it lowest.", "The LDA has no long-range dispersion. Its binding energies in an early sample of bilayers differ from r²SCAN+rVV10's by 34% (144 cases, mostly below, and 50% at worst).", "Band edges and gaps weren't checked against measurements. These methods' gaps, HSE06's included, are usually under a free layer's quasiparticle gap."], "layers": [{"layer": "MoSi₂N₄", "structure": "of MoSi₂N₄'s type", "r²SCAN+rVV10": {"own_lattice_constant_A": 2.891, "strain_percent": 0.0, "size_of_its_own_step_V": 0.0}}], "each_layer_against_the_one_below": ["parallel", "parallel"], "lattice_constant_A": {"r²SCAN+rVV10": 2.891, "rev-vdW-DF2": 2.903, "optB86b-vdW": 2.903, "LDA": 2.878}, "binding_energy_meV_per_A2": {"r²SCAN+rVV10": 26.75, "LDA": 9.09}, "spacings_from_the_bottom_A": {"r²SCAN+rVV10": [2.994, 2.993], "rev-vdW-DF2": [2.995, 2.995], "optB86b-vdW": [2.987, 2.987], "LDA": [2.997, 2.997]}, "potential's_step_mV": {"r²SCAN+rVV10": 260.9, "rev-vdW-DF2": 271.8, "optB86b-vdW": 274.7, "LDA": 272.4, "HSE06-D3(BJ)": 252.7}, "methods_agree_on_its_sign": "yes", "polarisation_pC_per_m": {"r²SCAN+rVV10": 2.31, "rev-vdW-DF2": 2.407, "optB86b-vdW": 2.432, "LDA": 2.412, "HSE06-D3(BJ)": 2.237}, "rise_of_the_mean_potential_at_the_atoms_from_each_layer_to_the_next_mV": {"r²SCAN+rVV10": [132.4, 125.2], "rev-vdW-DF2": [136.8, 131.7], "rev-vdW-DF2 with spin–orbit coupling": [136.8, 131.7], "optB86b-vdW": [138.0, 133.4], "LDA": [136.9, 131.9], "HSE06": [128.5, 121.1]}, "electrons_moved_up_across_each_gap_1e12_per_cm2": {"r²SCAN+rVV10": [-2.62, -2.63]}, "gap_eV": {"r²SCAN+rVV10": 1.635, "rev-vdW-DF2": 1.464, "rev-vdW-DF2 with spin–orbit coupling": 1.46, "optB86b-vdW": 1.463, "LDA": 1.458, "HSE06": 2.118}, "valence_and_conduction_edges_against_the_vacuum_above_eV": {"r²SCAN+rVV10": [-5.195, -3.56], "rev-vdW-DF2": [-5.295, -3.831], "rev-vdW-DF2 with spin–orbit coupling": [-5.296, -3.836], "optB86b-vdW": [-5.253, -3.79], "LDA": [-5.271, -3.813], "HSE06": [-5.61, -3.492]}, "their_places": {"r²SCAN+rVV10": ["Γ, with 89%, 11% and 0% on the layers from the bottom", "K, with 0%, 0% and 100% on the layers from the bottom"], "rev-vdW-DF2 with spin–orbit coupling": ["Γ, with 89%, 11% and 0% on the layers from the bottom", "K, with 0%, 0% and 100% on the layers from the bottom"], "HSE06": ["Γ, with 89%, 10% and 0% on the layers from the bottom", "K, with 0%, 0% and 100% on the layers from the bottom"]}, "r²SCAN+rVV10_structure": {"cell_A": [[2.5036, -1.4454, 0.0], [2.5036, 1.4454, 0.0], [0.0, 0.0, 42.0]], "fractional_positions": {"N": "0.0000 0.0000 0.1806; 0.3333 0.3333 0.2337; 0.3333 0.3333 0.2930; 0.0000 0.0000 0.3460; 0.3333 0.3333 0.4173; 0.6667 0.6667 0.4703; 0.6667 0.6667 0.5297; 0.3333 0.3333 0.5827; 0.6667 0.6667 0.6540; 0.0000 0.0000 0.7070; 0.0000 0.0000 0.7663; 0.6667 0.6667 0.8194", "Si": "0.3333 0.3333 0.1924; 0.3333 0.3333 0.3343; 0.6667 0.6667 0.4290; 0.6667 0.6667 0.5710; 0.0000 0.0000 0.6657; 0.0000 0.0000 0.8076", "Mo": "0.6667 0.6667 0.2633; 0.0000 0.0000 0.5000; 0.3333 0.3333 0.7367"}}, "run_times": ["r²SCAN+rVV10 relaxation in VASP, 3 runs (7 atoms): 217 to 227 s each on 16 vCPUs (AMD EPYC).", "r²SCAN+rVV10 relaxation in VASP (21 atoms): 1,037 s on 32 vCPUs (Intel Xeon).", "r²SCAN+rVV10 single point and bands in VASP (21 atoms): 1,120 s on 32 vCPUs (AMD EPYC).", "rev-vdW-DF2 relaxation in VASP, 2 runs (7 atoms): 119 to 238 s each on 8 vCPUs (AMD EPYC).", "rev-vdW-DF2 relaxation in VASP (21 atoms): 644 s on 32 vCPUs (AMD EPYC).", "rev-vdW-DF2 single point and bands in VASP (21 atoms): 309 s on 32 vCPUs (Intel Xeon).", "rev-vdW-DF2 single point and bands with spin–orbit coupling in VASP (21 atoms): 1,729 s on 32 vCPUs (Intel Xeon).", "optB86b-vdW relaxation in VASP, 2 runs (7 atoms): 125 to 247 s each on 8 vCPUs (AMD EPYC).", "optB86b-vdW relaxation in VASP (21 atoms): 478 s on 32 vCPUs (AMD EPYC).", "optB86b-vdW single point and bands in VASP (21 atoms): 315 s on 32 vCPUs (AMD EPYC).", "LDA relaxation in VASP, 2 runs (7 atoms): 103 to 139 s each on 8 vCPUs (AMD EPYC).", "LDA relaxation in VASP (21 atoms): 658 s on 32 vCPUs (AMD EPYC).", "LDA single point and bands in VASP (21 atoms): 326 s on 32 vCPUs (AMD EPYC).", "r²SCAN+rVV10 single points with spin in VASP (21 atoms): 1,152 s on 32 vCPUs (AMD EPYC).", "r²SCAN+rVV10 single points of the layers, together and alone, in VASP (21 atoms): 676 s on 32 vCPUs (AMD EPYC).", "HSE06-D3(BJ) single point in VASP (21 atoms): 855 s on 32 vCPUs (AMD EPYC)."]}